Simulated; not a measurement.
{"formula": "RbRhSe2", "space_group": "R-3m", "property": "elastic stiffness", "method": {"name": "r²SCAN, from the stresses under strains of about 1% with the atoms relaxed, at 0 K", "program": "dft", "known_error": "In our tests of r²SCAN on semiconductors and insulators without moments, the bulk modulus was typically 6% from the measured one (167 crystals), and the shear modulus 4%, mostly too high (57)."}, "notes": ["The constants are the independent ones, in Voigt's notation, with x along a and y in the plane of a and b.", "The first three moduli are a polycrystal's, as Hill's means of Reuss's and Voigt's bounds, and they give the sound speeds and the Debye temperature. The hydrostatic bulk modulus is a single crystal's, in the limit of zero pressure. The minimum conductivity is Cahill's estimate of what vibrations alone would carry in the same solid fully disordered, at high temperature, and isn't the crystal's.", "An elastically stable crystal can still have unstable vibrations."], "values": {"bulk_modulus_GPa": 58.5, "shear_modulus_GPa": 31.7, "young_modulus_GPa": 80.5, "poisson_ratio": 0.27, "elastically_stable": true, "elastic_constants_GPa": {"C11": 123, "C12": 36.5, "C13": 35.5, "C33": 78.0, "C44": 30.9, "C14": 16.9}, "density_g_per_cm3": 5.97, "hydrostatic_bulk_modulus_GPa": 57.1, "bulk_modulus_bounds_GPa": [57.1, 59.8], "shear_modulus_bounds_GPa": [28.0, 35.4], "universal_anisotropy_index": 1.4, "bulk_over_shear_modulus": 1.84, "young_moduli_along_x_y_z_GPa": [88.2, 88.2, 62.2], "linear_compressibilities_along_x_y_z_per_TPa": [4.3, 4.3, 8.91], "longitudinal_sound_speed_km_per_s": 4.11, "transverse_sound_speed_km_per_s": 2.3, "mean_sound_speed_km_per_s": 2.56, "debye_temperature_K": 264, "minimum_lattice_thermal_conductivity_W_per_m_K": 0.58}, "structure": {"cell": {"a": 3.879, "c": 22.185}, "sites": [["Rb", "3a", 0, 0, 0], ["Rh", "3b", 0, 0, 0.5], ["Se", "6c", 0, 0, 0.2207]], "relaxed_in": "r²SCAN", "starting_structure": "a calculated one, made by putting other elements into a structure from the Materials Project or the Crystallography Open Database and relaxing it with the learned potential PET-OMat"}, "ground_state": {"method": "r²SCAN", "program": "dft", "energy_above_hull_meV_per_atom": 0, "magnetic_order": "none"}, "notes_on_the_results": {"notes": ["The remaining notes are on the crystal's structure and ground state.", "At its size, the gap in r²SCAN is typically 20 to 40% too narrow, by our tests, and can be under half the real one."]}, "run_times": {"this_property": ["r²SCAN relaxation in a fixed cell for the elastic constants, 4 runs (4 atoms, 242 k-points, 3 steps): 11 to 22 s each on 4 vCPUs (Intel Xeon), summing to 62 s."]}}